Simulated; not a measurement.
{"formula": "CdSnSbP", "space_group": "Cc", "property": "point defect", "of": {"defect": "C on Sb's site"}, "method": {"name": "r²SCAN+rVV10 supercell at one k-point, searched from several starting structures in PBEsol, corrected for its size, and set against HSE06's band edges", "program": "VASP 6.6.1, with our DFT code for the band edges and the permittivity, and pydefect 0.10.1 for the correction", "known_error": "Twenty-four acceptors' levels were 0.26 eV from measured ones on average, and mostly too deep; formation energies were 0.5 eV off for Schottky and Frenkel pairs, nearly all in halides, and a like calculation of neutral oxygen vacancies was 0.8 eV off."}, "notes": ["Only the nearest neighbours are listed, so longer bonds may be left out."], "caution": "Some of these results are doubtful; see the notes after them.", "structure": {"cell": {"a": 8.801, "b": 8.81, "c": 7.432, "beta": 125.24}, "sites": [["Cd", "4a", 0, 0.1485, 0], ["Sn", "4a", 0.0355, 0.3877, 0.5012], ["Sb", "4a", 0.1457, 0.121, 0.7504], ["P", "4a", 0.1446, 0.3806, 0.251]], "relaxed_in": "r²SCAN+rVV10", "starting_structure": "a calculated one from the Open Quantum Materials Database"}, "values": {"host_band_gap_eV": 0.59, "stable_charges": [0, -1], "transition_levels": [{"charges": "0/-1", "above_valence_band_eV": 0.02, "below_conduction_band_eV": 0.57, "kind": "shallow acceptor"}], "formation_energy_with_fermi_level_at_valence_band_top_eV": {"0": 3.42, "-1": 3.44}, "formation_energy_with_fermi_level_in_mid_gap_eV": 3.14, "growth_for_these_energies": {"favours_the_defect": "most", "chemical_potentials_from_elements_at_0_K_eV": {"C": 0.0, "Sb": -0.05}, "in_equilibrium_with": ["the phases into which the crystal would decompose, in its place", "elemental C", "elemental Sn", "solid CdSnSb₂ from the Materials Project", "solid CdSb from the Materials Project"]}}, "ground_state": {"method": "r²SCAN+rVV10", "program": "our DFT code", "energy_above_hull_meV_per_atom": 20, "magnetic_order": "none"}, "notes_on_the_results": {"notes": ["Charges from +1 to −1 were calculated, in a supercell of 48 atoms whose images lie 11.5 Å apart. There, at one mean-value k-point, away from Γ, VASP relaxed ten defect structures with PBEsol, and then, with r²SCAN+rVV10, the best at each charge that the defect held. A relaxation stops, often at its first step in the second functional, once it is predicted to gain under 4 meV more in the first or 8 meV in the second, and that gain is counted. One that runs out of steps may have up to 50 meV left. The size correction (after Kumagai and Oba) uses a static permittivity of 13.7 to 14.7 by axis, from our DFT code's perturbation theory with r²SCAN. That functional gives this crystal a direct gap of only 0.31 eV, so the permittivity is a rough one, from a coarse k-mesh that avoids the points of high symmetry.", "Aligned by the mean electrostatic potential, HSE06's valence-band top lies 0.17 eV below r²SCAN+rVV10's, and its conduction-band bottom 0.13 eV above r²SCAN+rVV10's, whose gap is 0.29 eV with the supercell's settings. These values leave out spin–orbit coupling, which narrows the ground state's gap by 0.07 eV. Unless it is said below, a deep level stays put while those edges move, so its depth changes by that edge's shift.", "The level (0/−1) is shallow: no deeper state of its hole was found by a search that began in PBEsol, and a hydrogen-like model with a calculated band mass of 0.26 free-electron masses binds it by roughly 0.018 eV.", "At a charge of −1, it has 2 Sn at 2.20 Å and 2 Cd at 2.30 Å, where Sb had 2 Sn at 2.80 Å and 2 Cd at 2.82 Å.", "These energies put the crystal 20 meV per atom above its competing phases of other formulas, which is within the functional's error, so it is taken as level with them, which narrows the chemical potentials' range or fixes them.", "These numbers aren't settled, and are only for information. With the Fermi level at the valence-band top, the formation energy came out at 5.18 eV at a charge of +1.", "The remaining notes are on the crystal's structure and ground state.", "In r²SCAN+rVV10, a gap as narrow as this crystal's is often half the real one, or less."]}, "run_times": {"this_property": ["Our DFT code, r²SCAN single point, 2 runs (8 atoms): 9 s (36 k-points) and 16 s (180 k-points) on 4 vCPUs (Intel Xeon 6975P-C).", "Our DFT code, r²SCAN single point with band energies, 5 runs (8 atoms): from 8 s (100 k-points, bands at 1 k-point) to 52 s (100 k-points, bands at 177 k-points) on 4 vCPUs, summing to 1.8 min.", "Our DFT code, HSE06 single point with band energies (8 atoms, 75 k-points, bands at 4 k-points): 2.3 min on 16 vCPUs (AMD EPYC).", "Our DFT code, r²SCAN DFPT permittivity and Born charges with their ground state (8 atoms, 32 k-points): 2.9 min on 4 vCPUs (AMD EPYC 9R45).", "Our DFT code, r²SCAN DFPT Γ-point phonons with their ground state (8 atoms, 32 k-points): 21 min on 4 vCPUs (AMD EPYC 9R45).", "pydefect, finite-size charge corrections, 9 runs: 2 to 3 s each on 4 vCPUs (AMD EPYC), summing to 26 s.", "Its runs, timed or not, include those on the perfect crystal, and any on an element, but not those behind its hull of competing phases."]}}